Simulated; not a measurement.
{"series": "Responses to fields and strains: ZrO2 with 2 Al on cation sites and 1 anion vacancy, in a cell of 32 formula units, stress-free", "what_changes": "the dopants' arrangement", "about": "These values are gathered from the members' own records, and the series may have further members that aren't given here. A pair of members is compared in the methods that have both. The methods disagree on it if two put it in opposite orders, each by more than any stated margin, and it's otherwise too close to tell if one is within that margin. Signs are counted likewise. A percentage is null where the mean size is within the margin. Agreement between methods doesn't show that they're right.", "quantities": [{"quantity": "the polar phase's mean static permittivity", "methods_and_checks": ["DFT, for one domain at 0 K, from structures that the learned potential PET-MAD proposed. Each functional has its own relaxations. Against measurements, the static permittivity of stress-free cells in r²SCAN+rVV10 had errors of −31 to +145% (8 values) in HfO2 and its alloys and −11 to +27% (6 values) in ZrO2 and its alloys."], "members": [{"member": "in quasi-random arrangement 1", "r²SCAN+rVV10": 29.5, "r²SCAN": 29.7, "PBEsol": 31.2, "LDA": 31.0, "HSE06": 28.1}, {"member": "in quasi-random arrangement 2", "r²SCAN+rVV10": 26.0, "r²SCAN": 27.2, "PBEsol": 27.3, "LDA": 25.5, "HSE06": 26.2}, {"member": "in quasi-random arrangement 3", "r²SCAN+rVV10": 26.9, "r²SCAN": 27.7, "PBEsol": 28.0, "LDA": 26.8, "HSE06": 26.5}, {"member": "filling adjacent cation planes in turn, normal to the polar phase's b axis", "r²SCAN+rVV10": 26.9, "r²SCAN": 27.7, "PBEsol": 28.0, "LDA": 26.6, "HSE06": 26.5}, {"member": "filling adjacent cation planes in turn, normal to the polar phase's c axis", "r²SCAN+rVV10": 25.3, "r²SCAN": 26.4, "PBEsol": 26.4, "LDA": 24.7, "HSE06": 25.0}], "agreement": {"margin": 0.3, "all methods": {"on_each_member's_sign": {"agree": 5, "disagree": 0}, "on_each_pair's_order": {"agree": 7, "disagree": 0, "too_close_to_tell": 3}}, "r²SCAN against r²SCAN+rVV10": {"on_each_member's_sign": {"agree": 5, "disagree": 0}, "on_each_pair's_order": {"agree": 9, "disagree": 0, "too_close_to_tell": 1}, "mean_difference": 0.82, "mean_absolute_difference_as_percent_of_the_mean_size": 3.0, "mean_absolute_difference_in_changes_between_members_as_percent_of_their_mean_size": 24.7}, "PBEsol against r²SCAN+rVV10": {"on_each_member's_sign": {"agree": 5, "disagree": 0}, "on_each_pair's_order": {"agree": 9, "disagree": 0, "too_close_to_tell": 1}, "mean_difference": 1.26, "mean_absolute_difference_as_percent_of_the_mean_size": 4.7, "mean_absolute_difference_in_changes_between_members_as_percent_of_their_mean_size": 15.1}, "LDA against r²SCAN+rVV10": {"on_each_member's_sign": {"agree": 5, "disagree": 0}, "on_each_pair's_order": {"agree": 9, "disagree": 0, "too_close_to_tell": 1}, "mean_difference": 0.0, "mean_absolute_difference_as_percent_of_the_mean_size": 2.2, "mean_absolute_difference_in_changes_between_members_as_percent_of_their_mean_size": 49.5}, "HSE06 against r²SCAN+rVV10": {"on_each_member's_sign": {"agree": 5, "disagree": 0}, "on_each_pair's_order": {"agree": 7, "disagree": 0, "too_close_to_tell": 3}, "mean_difference": -0.46, "mean_absolute_difference_as_percent_of_the_mean_size": 2.0, "mean_absolute_difference_in_changes_between_members_as_percent_of_their_mean_size": 35.5}}}, {"quantity": "the polar phase's e33, in C/m²", "methods_and_checks": ["DFT, for one domain at 0 K, from structures that the learned potential PET-MAD proposed. Each functional has its own relaxations. Signs are for an axis along the polarisation, as counted from the fluorite structure. This quantity wasn't checked against measurements in HfO2 or ZrO2."], "members": [{"member": "in quasi-random arrangement 1", "r²SCAN+rVV10": -1.41, "r²SCAN": -1.07, "PBEsol": -1.49, "LDA": -2.04, "HSE06": -0.94}, {"member": "in quasi-random arrangement 2", "r²SCAN+rVV10": -2.23, "r²SCAN": -2.06, "PBEsol": -2.13, "LDA": -2.36, "HSE06": -2.0}, {"member": "in quasi-random arrangement 3", "r²SCAN+rVV10": -1.82, "r²SCAN": -1.59, "PBEsol": -1.84, "LDA": -2.06, "HSE06": -1.5}, {"member": "filling adjacent cation planes in turn, normal to the polar phase's b axis", "r²SCAN+rVV10": -1.83, "r²SCAN": -1.64, "PBEsol": -1.76, "LDA": -2.02, "HSE06": -1.57}, {"member": "filling adjacent cation planes in turn, normal to the polar phase's c axis", "r²SCAN+rVV10": -1.57, "r²SCAN": -1.66, "PBEsol": -1.41, "LDA": -1.56, "HSE06": -1.44}], "agreement": {"margin": 0.015, "all methods": {"on_each_member's_sign": {"agree": 5, "disagree": 0}, "on_each_pair's_order": {"agree": 5, "disagree": 5}}, "r²SCAN against r²SCAN+rVV10": {"on_each_member's_sign": {"agree": 5, "disagree": 0}, "on_each_pair's_order": {"agree": 7, "disagree": 2, "too_close_to_tell": 1}, "mean_difference": 0.168, "mean_absolute_difference_as_percent_of_the_mean_size": 11.5, "mean_absolute_difference_in_changes_between_members_as_percent_of_their_mean_size": 48.4}, "PBEsol against r²SCAN+rVV10": {"on_each_member's_sign": {"agree": 5, "disagree": 0}, "on_each_pair's_order": {"agree": 8, "disagree": 1, "too_close_to_tell": 1}, "mean_difference": 0.046, "mean_absolute_difference_as_percent_of_the_mean_size": 4.9, "mean_absolute_difference_in_changes_between_members_as_percent_of_their_mean_size": 31.6}, "LDA against r²SCAN+rVV10": {"on_each_member's_sign": {"agree": 5, "disagree": 0}, "on_each_pair's_order": {"agree": 7, "disagree": 2, "too_close_to_tell": 1}, "mean_difference": -0.236, "mean_absolute_difference_as_percent_of_the_mean_size": 13.5, "mean_absolute_difference_in_changes_between_members_as_percent_of_their_mean_size": 73.2}, "HSE06 against r²SCAN+rVV10": {"on_each_member's_sign": {"agree": 5, "disagree": 0}, "on_each_pair's_order": {"agree": 9, "disagree": 0, "too_close_to_tell": 1}, "mean_difference": 0.282, "mean_absolute_difference_as_percent_of_the_mean_size": 15.9, "mean_absolute_difference_in_changes_between_members_as_percent_of_their_mean_size": 40.5}}}, {"quantity": "the polar phase's d33 with its plane clamped, in pm/V", "methods_and_checks": ["DFT, for one domain at 0 K, from structures that the learned potential PET-MAD proposed. Each functional has its own relaxations. Signs are for an axis along the polarisation, as counted from the fluorite structure. This quantity wasn't checked against measurements in HfO2 or ZrO2."], "members": [{"member": "in quasi-random arrangement 1", "r²SCAN+rVV10": -4.19, "r²SCAN": -2.97, "PBEsol": -5.15, "LDA": -8.21, "HSE06": -2.5}, {"member": "in quasi-random arrangement 2", "r²SCAN+rVV10": -6.31, "r²SCAN": -5.81, "PBEsol": -6.26, "LDA": -6.73, "HSE06": -5.49}, {"member": "in quasi-random arrangement 3", "r²SCAN+rVV10": -4.84, "r²SCAN": -4.19, "PBEsol": -5.26, "LDA": -5.86, "HSE06": -3.84}, {"member": "filling adjacent cation planes in turn, normal to the polar phase's b axis", "r²SCAN+rVV10": -5.08, "r²SCAN": -4.74, "PBEsol": -5.01, "LDA": -5.4, "HSE06": -4.55}, {"member": "filling adjacent cation planes in turn, normal to the polar phase's c axis", "r²SCAN+rVV10": -4.16, "r²SCAN": -4.72, "PBEsol": -3.83, "LDA": -4.07, "HSE06": -3.78}], "agreement": {"margin": 0.05, "all methods": {"on_each_member's_sign": {"agree": 5, "disagree": 0}, "on_each_pair's_order": {"agree": 3, "disagree": 6, "too_close_to_tell": 1}}, "r²SCAN against r²SCAN+rVV10": {"on_each_member's_sign": {"agree": 5, "disagree": 0}, "on_each_pair's_order": {"agree": 7, "disagree": 1, "too_close_to_tell": 2}, "mean_difference": 0.43, "mean_absolute_difference_as_percent_of_the_mean_size": 13.3, "mean_absolute_difference_in_changes_between_members_as_percent_of_their_mean_size": 74.6}, "PBEsol against r²SCAN+rVV10": {"on_each_member's_sign": {"agree": 5, "disagree": 0}, "on_each_pair's_order": {"agree": 7, "disagree": 2, "too_close_to_tell": 1}, "mean_difference": -0.186, "mean_absolute_difference_as_percent_of_the_mean_size": 7.4, "mean_absolute_difference_in_changes_between_members_as_percent_of_their_mean_size": 59.2}, "LDA against r²SCAN+rVV10": {"on_each_member's_sign": {"agree": 5, "disagree": 0}, "on_each_pair's_order": {"agree": 5, "disagree": 4, "too_close_to_tell": 1}, "mean_difference": -1.14, "mean_absolute_difference_as_percent_of_the_mean_size": 23.9, "mean_absolute_difference_in_changes_between_members_as_percent_of_their_mean_size": 171.9}, "HSE06 against r²SCAN+rVV10": {"on_each_member's_sign": {"agree": 5, "disagree": 0}, "on_each_pair's_order": {"agree": 9, "disagree": 0, "too_close_to_tell": 1}, "mean_difference": 0.884, "mean_absolute_difference_as_percent_of_the_mean_size": 18.0, "mean_absolute_difference_in_changes_between_members_as_percent_of_their_mean_size": 59.5}}}, {"quantity": "the tetragonal phase's mean static permittivity", "methods_and_checks": ["DFT, for one domain at 0 K, from structures that the learned potential PET-MAD proposed. Each functional has its own relaxations. Against measurements, the static permittivity of stress-free cells in r²SCAN+rVV10 had errors of −31 to +145% (8 values) in HfO2 and its alloys and −11 to +27% (6 values) in ZrO2 and its alloys."], "members": [{"member": "in quasi-random arrangement 1", "r²SCAN+rVV10": 41.5, "r²SCAN": 47.1, "PBEsol": 44.3, "LDA": 36.4, "HSE06": 45.4}, {"member": "in quasi-random arrangement 2", "note": "No value in r²SCAN+rVV10. It has a vibration that is unstable or too flat to judge, so nothing is given in which the ions move. In r²SCAN, PBEsol, LDA and HSE06 the tetragonal cell has distorted with the cell's own period, and only 50 to 61% of the Hf and Zr that could have eight bonds keep them. That can halve its permittivity. The other methods are in a less distorted form.", "r²SCAN": 35.4, "PBEsol": 34.6, "LDA": 32.8, "HSE06": 32.9}, {"member": "in quasi-random arrangement 3", "r²SCAN+rVV10": 41.5, "r²SCAN": 47.1, "PBEsol": 44.3, "LDA": 36.4, "HSE06": 45.4}, {"member": "filling adjacent cation planes in turn, normal to the polar phase's b axis", "r²SCAN+rVV10": 34.4, "r²SCAN": 38.1, "PBEsol": 35.8, "LDA": 32.2, "HSE06": 35.6}, {"member": "filling adjacent cation planes in turn, normal to the polar phase's c axis", "r²SCAN+rVV10": 40.3, "r²SCAN": 45.2, "PBEsol": 43.9, "LDA": 36.2, "HSE06": 42.7}], "agreement": {"margin": 0.4, "all methods": {"on_each_member's_sign": {"agree": 5, "disagree": 0}, "on_each_pair's_order": {"agree": 6, "disagree": 1, "too_close_to_tell": 3}}, "PBEsol against r²SCAN": {"on_each_member's_sign": {"agree": 5, "disagree": 0}, "on_each_pair's_order": {"agree": 7, "disagree": 0, "too_close_to_tell": 3}, "mean_difference": -2.0, "mean_absolute_difference_as_percent_of_the_mean_size": 4.7, "mean_absolute_difference_in_changes_between_members_as_percent_of_their_mean_size": 17.0}, "LDA against r²SCAN": {"on_each_member's_sign": {"agree": 5, "disagree": 0}, "on_each_pair's_order": {"agree": 6, "disagree": 1, "too_close_to_tell": 3}, "mean_difference": -7.78, "mean_absolute_difference_as_percent_of_the_mean_size": 18.3, "mean_absolute_difference_in_changes_between_members_as_percent_of_their_mean_size": 64.8}, "HSE06 against r²SCAN": {"on_each_member's_sign": {"agree": 5, "disagree": 0}, "on_each_pair's_order": {"agree": 9, "disagree": 0, "too_close_to_tell": 1}, "mean_difference": -2.18, "mean_absolute_difference_as_percent_of_the_mean_size": 5.1, "mean_absolute_difference_in_changes_between_members_as_percent_of_their_mean_size": 7.4}, "r²SCAN+rVV10 against r²SCAN": {"on_each_member's_sign": {"agree": 4, "disagree": 0}, "on_each_pair's_order": {"agree": 5, "disagree": 0, "too_close_to_tell": 1}, "mean_difference": -4.95, "mean_absolute_difference_as_percent_of_the_mean_size": 11.2, "mean_absolute_difference_in_changes_between_members_as_percent_of_their_mean_size": 22.1}}}, {"quantity": "the monoclinic phase's mean static permittivity", "methods_and_checks": ["DFT, for one domain at 0 K, from structures that the learned potential PET-MAD proposed. Each functional has its own relaxations. Against measurements, the static permittivity of stress-free cells in r²SCAN+rVV10 had errors of −31 to +145% (8 values) in HfO2 and its alloys and −11 to +27% (6 values) in ZrO2 and its alloys."], "members": [{"member": "in quasi-random arrangement 1", "r²SCAN+rVV10": 19.0, "r²SCAN": 19.3, "PBEsol": 19.9, "LDA": 18.9, "HSE06": 18.6}, {"member": "in quasi-random arrangement 2", "r²SCAN+rVV10": 19.4, "r²SCAN": 19.5, "PBEsol": 20.5, "LDA": 19.4, "HSE06": 18.8}, {"member": "in quasi-random arrangement 3", "r²SCAN+rVV10": 19.3, "r²SCAN": 19.7, "PBEsol": 20.7, "LDA": 19.3, "HSE06": 19.1}, {"member": "filling adjacent cation planes in turn, normal to the polar phase's b axis", "r²SCAN+rVV10": 19.7, "r²SCAN": 19.7, "PBEsol": 20.5, "LDA": 19.2, "HSE06": 18.9}, {"member": "filling adjacent cation planes in turn, normal to the polar phase's c axis", "r²SCAN+rVV10": 19.4, "r²SCAN": 19.5, "PBEsol": 20.5, "LDA": 20.0, "HSE06": 18.7}], "agreement": {"margin": 0.2, "all methods": {"on_each_member's_sign": {"agree": 5, "disagree": 0}, "on_each_pair's_order": {"agree": 2, "disagree": 2, "too_close_to_tell": 6}}, "r²SCAN against r²SCAN+rVV10": {"on_each_member's_sign": {"agree": 5, "disagree": 0}, "on_each_pair's_order": {"agree": 2, "disagree": 0, "too_close_to_tell": 8}, "mean_difference": 0.18, "mean_absolute_difference_as_percent_of_the_mean_size": 0.9, "mean_absolute_difference_in_changes_between_members_as_percent_of_their_mean_size": 66.7}, "PBEsol against r²SCAN+rVV10": {"on_each_member's_sign": {"agree": 5, "disagree": 0}, "on_each_pair's_order": {"agree": 4, "disagree": 0, "too_close_to_tell": 6}, "mean_difference": 1.06, "mean_absolute_difference_as_percent_of_the_mean_size": 5.5, "mean_absolute_difference_in_changes_between_members_as_percent_of_their_mean_size": 93.3}, "LDA against r²SCAN+rVV10": {"on_each_member's_sign": {"agree": 5, "disagree": 0}, "on_each_pair's_order": {"agree": 4, "disagree": 1, "too_close_to_tell": 5}, "mean_difference": 0.0, "mean_absolute_difference_as_percent_of_the_mean_size": 1.2, "mean_absolute_difference_in_changes_between_members_as_percent_of_their_mean_size": 153.3}, "HSE06 against r²SCAN+rVV10": {"on_each_member's_sign": {"agree": 5, "disagree": 0}, "on_each_pair's_order": {"agree": 2, "disagree": 0, "too_close_to_tell": 8}, "mean_difference": -0.54, "mean_absolute_difference_as_percent_of_the_mean_size": 2.8, "mean_absolute_difference_in_changes_between_members_as_percent_of_their_mean_size": 100.0}}}]}